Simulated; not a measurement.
{"formula": "Fe8Co2Si", "space_group": "C2/m", "property": "relaxed structure and formation energy", "method": {"name": "r²SCAN", "program": "dft", "known_error": "On magnetic metals in our tests, it missed measured formation enthalpies by 0.08 eV per atom and volumes by 2% on average. Its competing phases and elements may have used one too. Put on one zero, their energies agreed within 0.13 meV per atom in nine of ten, but about one magnetic run in fifty ended in another state."}, "notes": ["A learned potential took the relaxation's first steps, and DFT finished it. No distortion of lower symmetry was looked for, except any that an order of spins or orbitals brings, so the crystal may be unstable against one.", "The hull is built from a list of measured and predicted phases of these elements, in the same method. Most of those were relaxed by a learned potential and then loosely by DFT, which in a few left the potential's cell as it was.", "In our tests the cohesive energies of 22 transition metals missed by 0.4 eV per atom on average, and a compound carries its elements' errors in proportion.", "The states at the Fermi level are averaged over about 0.1 eV.", "A label such as Fe1 counts that element's sites, in the structure's order.", "The formation energy is relative to ferromagnetic bcc Fe, ferromagnetic fcc Co (lower in r²SCAN than its usual form) and diamond Si.", "Our list of phases has no other structure of this formula, so none was compared.", "r²SCAN puts the magnetic metals Cr, Fe and Co too low in energy beside many of their compounds, so one that has been made can seem unstable, most of all where that element is among its competing phases. In our tests, the formation energies of CoSb, Co₂P, Zr₂Co, HfCo₂, FeGe, FeSi and Cr₃Si lay about 0.1 to 0.2 eV per atom above measured ones, but those of Pt's alloys with Cr or Fe (CrPt₃, FePt, FePt₃ and Fe₃Pt) lay about as far below.", "r²SCAN can give a metal moments that are too large, or that the real one lacks, and can choose the wrong order."], "values": {"formation_energy_eV_per_atom": -0.123, "energy_above_hull_meV_per_atom": 53, "cohesive_energy_eV_per_atom": 4.8, "band_gap_eV": 0.0, "states_at_fermi_level_per_eV_per_atom": 0.46, "unenhanced_sommerfeld_coefficient_mJ_per_K2_per_mol_of_atoms": 1.09, "density_g_per_cm3": 7.8, "volume_Å3_per_atom": 11.47, "magnetic_order": "ferromagnetic", "kind_of_order_is_decided_in_this_method": true, "net_moment_μB_per_formula_unit": 24.35, "dimensions_of_bonding": 3, "is_polar": false, "nearest_neighbours_Å": {"Fe–Co": 2.43, "Fe–Fe": 2.44, "Fe–Si": 2.46}, "neighbours": {"Fe1": "10 Fe (6 at 2.44 to 2.49 and 4 at 2.82 to 2.88 Å), 3 Co (2 at 2.46 and 1 at 2.79 Å) and 1 Si at 2.81 Å", "Fe2": "10 Fe at 2.45 to 2.88 Å, 3 Co (2 at 2.46 and 1 at 2.86 Å) and 1 Si at 2.79 Å", "Fe3": "3 Co (2 at 2.43 and 1 at 2.81 Å), 9 Fe (4 at 2.45 to 2.46 and 5 at 2.80 to 2.88 Å) and 2 Si at 2.49 Å", "Fe4": "11 Fe (6 at 2.44 to 2.49 and 5 at 2.81 to 2.88 Å), 2 Si at 2.46 Å and 1 Co at 2.84 Å", "Co": "10 Fe (6 at 2.43 to 2.46 and 4 at 2.79 to 2.86 Å) and 4 Co (2 at 2.45 and 2 at 2.88 Å)", "Si": "12 Fe (8 at 2.46 to 2.49 and 4 at 2.79 to 2.81 Å) and 2 Si at 2.88 Å"}, "shortest_distances_of_other_pairs_Å": {"Co–Si": 3.99}, "lowest_mixture_of_other_formulas": [{"formula": "Fe8Si", "space_group": "C2/m", "share_of_atoms": 0.419, "formation_energy_eV_per_atom": -0.115, "structure_is_from": "our own calculations"}, {"formula": "Fe5Co2", "space_group": "R-3m", "share_of_atoms": 0.404, "formation_energy_eV_per_atom": -0.146, "structure_is_from": "Alexandria"}, {"formula": "Fe3Co3Si2", "space_group": "R3m", "share_of_atoms": 0.177, "formation_energy_eV_per_atom": -0.383, "structure_is_from": "the Materials Project"}], "energy_above_that_mixture_meV_per_atom": 53}, "structure": {"cell": {"a": 14.345, "b": 2.881, "c": 6.323, "beta": 105.11}, "sites": [["Fe", "4i", 0.0914, 0, 0.4516], ["Fe", "4i", 0.1797, 0, 0.9053], ["Fe", "4i", 0.361, 0, 0.8167], ["Fe", "4i", 0.456, 0, 0.2734], ["Co", "4i", 0.2726, 0, 0.3642], ["Si", "2a", 0, 0, 0]], "relaxed_in": "r²SCAN", "before_relaxation": {"source": "a calculated one from the Alexandria database", "space_group": "C2/m", "cell": {"a": 14.39, "b": 2.869, "c": 6.291, "beta": 105.17}, "sites": [["Fe", "4i", 0.0902, 0, 0.4542], ["Fe", "4i", 0.1808, 0, 0.9088], ["Fe", "4i", 0.3624, 0, 0.8168], ["Fe", "4i", 0.4548, 0, 0.2701], ["Co", "4i", 0.2727, 0, 0.3631], ["Si", "2a", 0, 0, 0]]}}, "notes_on_the_results": {"notes": ["The relaxed crystal is itself among the listed phases, one from Alexandria."]}, "run_times": {"relaxation_and_ground_state": ["The learned potential PET-OMat, first guess at the structure, which DFT may not use (11 atoms): 13 s on 4 vCPUs (AMD EPYC).", "r²SCAN single point, 28 runs: from 14 s (11 atoms, 80 k-points, spin-polarised) to 1.8 min (11 atoms, 405 k-points, spin-polarised, light settings) on 4 vCPUs, summing to 22 min.", "r²SCAN single point, 19 runs (spin-polarised): from 8 s (11 atoms, 405 k-points, light settings) to 77 s (44 atoms, 120 k-points, light settings) on 16 vCPUs, summing to 7.5 min.", "r²SCAN single point, 3 runs (22 atoms, 225 k-points, spin-polarised, light settings): 3 to 4 s each on one H100 GPU, summing to 10 s.", "r²SCAN relaxation, 3 runs (spin-polarised): from 20 s (11 atoms, 320 k-points, 2 steps) to 50 s (22 atoms, 160 k-points, 6 steps) on 16 vCPUs (AMD EPYC), summing to 92 s.", "r²SCAN relaxation (11 atoms, 756 k-points, spin-polarised, 5 steps): 5 s on one H100 GPU.", "r²SCAN relaxation (11 atoms, 405 k-points, spin-polarised, 8 steps): 2.6 min on 4 vCPUs (Intel Xeon 6975P-C).", "r²SCAN single point, with its SCF unconverged, 2 runs (spin-polarised, light settings): 17 min (11 atoms, 405 k-points) and 20 min (22 atoms, 225 k-points) on 4 vCPUs.", "r²SCAN single point (11 atoms, 405 k-points, spin-polarised, light settings): 2.2 min on one H100 GPU.", "r²SCAN single point, 2 runs (11 atoms, 405 k-points, spin-polarised, light settings): 3.4 to 4.2 min each on 16 vCPUs (AMD EPYC).", "r²SCAN single point (22 atoms, 225 k-points, spin-polarised, light settings): 6.7 min on 32 vCPUs (AMD EPYC).", "r²SCAN single point with band energies, 2 runs (11 atoms, 756 k-points, spin-polarised): 66 s (bands at 238 k-points) and 1.9 min (bands at 239 k-points) on 4 vCPUs.", "Together these used 12 vCPU-hours and 2.5 min of an H100."]}}